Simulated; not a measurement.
{"formula": "Mg4In2N", "space_group": "I4_1/amd", "property": "orbital make-up of the electronic states", "method": {"name": "r²SCAN, with Löwdin's projections of the states", "program": "our DFT code", "known_error": "In our tests on 61 crystals, our DFT code and VASP agreed within 0.05 eV on a centre and 1 point on a share nine times in ten, but another choice of orbitals often changes a share by 10 to 60% of itself, and typically moves a centre by 0.1 eV, or by 0.3 for an early metal's d and 0.7 for a metal's p."}, "notes": ["Our DFT code projects the states on free atoms' orbitals, made orthogonal by Löwdin's method, and our own script averages over energy, so counts and shares are approximate.", "A shell's centre is the mean energy of the middle 80% of its filled states, over all its element's atoms, and its marks are the means around their 10% and 90% points. Its count includes its share of the bonds, so a formally empty shell has one too.", "What a shell has below the lowest energy that is counted, as in the 2s bands of N, O and F, is left out, so its count can be short.", "Energies are from the Fermi level, and states are counted down to −12 eV, or −17 for In 5s. A shell may have gaps between its marks, so its centre is a mean and needn't be a level. Weight in a distant band can pull a mark far out, and the centre too.", "Densities of states are of both spins, and are converged to about 5%, except beside narrow peaks and in dips. Those at the Fermi level are averaged over about 0.1 eV, so beside a steep edge they take in its tail.", "The rest of the states lies in shells that aren't named, such as most elements' outer s, or in no orbital, as between the atoms. Most metals' empty p shells aren't projected on, so their neighbours' counts and shares take in part of that weight.", "These states are calculated without spin–orbit coupling, which would split In 5p."], "values": {"filled_shells": {"In 5s": {"electrons_per_atom": 1.5, "centre_eV": -5.78, "lower_mark_eV": -8.5, "upper_mark_eV": -1.9}, "In 5p": {"electrons_per_atom": 3.2, "centre_eV": -2.72, "lower_mark_eV": -6.3, "upper_mark_eV": -0.6}, "N 2p": {"electrons_per_atom": 5.0, "centre_eV": -3.89, "lower_mark_eV": -5.4, "upper_mark_eV": -1.8}}, "states_at_the_fermi_level_per_eV_per_atom": 0.13, "mean_states_per_eV_per_atom_in_ranges_from_the_fermi_level": {"−1.5 to 0 eV": 0.29, "−0.3 to 0 eV": 0.17, "0 to 0.3 eV": 0.1, "0 to 1.5 eV": 0.22}, "shares_at_the_fermi_level_percent": {"In 5p": 73, "N 2p": 7, "In 5s": 5, "the rest": 16}, "states_at_the_fermi_level_per_eV_per_atom_of_its_element": {"In 5s": 0.022, "In 5p": 0.33, "N 2p": 0.062}}, "structure": {"origin_choice": 2, "cell": {"a": 4.393, "c": 26.34}, "sites": [["Mg", "8e", 0, 0.25, 0.1231], ["Mg", "8e", 0, 0.25, 0.7945], ["In", "8e", 0, 0.25, 0.2875], ["N", "4a", 0, 0.75, 0.125]], "relaxed_in": "r²SCAN", "starting_structure": "a calculated one, made by putting other elements into a structure from the Materials Project or the Crystallography Open Database and relaxing it with the learned potential PET-OMat"}, "ground_state": {"method": "r²SCAN", "program": "our DFT code", "energy_above_hull_meV_per_atom": 14, "magnetic_order": "none"}, "notes_on_the_results": {"notes": ["Within 1.5 eV of the Fermi level the density of states, per eV and atom and averaged over about 0.1 eV, is highest (0.37) at −0.85 eV. It stays above half of that from −2.73 to −0.23 eV, which reaches beyond those 1.5 eV. Within 1.5 eV of the Fermi level it is lowest (0.094) at +0.25 eV."]}, "run_times": {"this_property": ["Our DFT code, r²SCAN single point with density of states (14 atoms, 8×8×8 k-mesh, 15×15×15 k-mesh for the density of states): 36 s on 16 vCPUs (AMD EPYC)."]}}